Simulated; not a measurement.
{"material": "ZrIr₃ on AlP(001)", "family": "metallic compounds on III–V and II–VI semiconductors", "design": {"semiconductor": "AlP", "face": "(001)", "contact": "ZrIr3"}, "name": "ZrIr₃ on AlP(001)", "semiconductor": "AlP", "semiconductor_face": "(001)", "contact": "ZrIr3", "contact_structure": "relaxed from COD 1523584", "contact_space_group": "Pm-3m", "spin": "none, so any magnetic order is left out", "terminating_element": null, "segregated_element": null, "method": "Periodic cells of alternating semiconductor and contact, each with two interfaces and its own orientation of the contact, which takes the strain. The learned potential PET-MAD chose each cell's endings and arrangement. Our DFT code then relaxed all but the semiconductor's middle in r²SCAN (PAW, 480 eV). A barrier joins r²SCAN's Fermi level to the bulk's HSE06 band edges through the electrostatic potential in that middle, with spin–orbit coupling in the valence edge. It and the interface energy are means of the cell's two interfaces. The interface energy is against the bulk semiconductor and the strained contact, whose strain energy is the learned potential's, at the chemical potentials given, which are in the middle of any range that is left free, and against the pure element for any added atoms. That with no reservoir has each cell at the potentials that favour it least, of those that the two crystals allow. A relaxation has settled once its forces are under 0.12 eV/Å and the next step promises under 0.03 eV, or once they are under 0.35 eV/Å and two steps have gained under 0.03 eV.", "check_against_measurements": {"summary": "This method failed its comparison with measurements on such contacts. Against 47 published barriers of cleanly laid contacts on III–V crystals, nearly all pure metals and two on an antimony-covered face, it was 0.30 eV off (root mean square), and 0.19 eV too low on average. The difference between two contacts on one crystal was 0.22 eV off, which is worse than the 0.17 eV of predicting none, though the difference between two semiconductors under one metal did beat that. These compounds, the ordered alloys and interface energies are unchecked. So these values are this method's, and aren't known to be a real contact's.", "properties": {}}, "notes": ["with one cell, the barrier is that of the arrangement found, and another search could give a different one", "every interface is clean and at 0 K; the search lets the outer 3 to 4 Å of each crystal mix, which for a reactive metal can take up most or all of the contact, as that may be only 11 Å thick", "the search is short and can miss the lowest arrangement, and the barriers have no image lowering or band bending", "the k-mesh is shifted to leave out the zone's centre, so states at a band's very edge aren't sampled; a negative barrier means that the Fermi level lies in the band, and its size is rough", "VASP supplied the band edges' small steps from the k-mesh to the true extrema, and the spin–orbit shift"], "caution": "Some of these results are doubtful; see the notes after them.", "electron_barrier_eV": 0.72, "hole_barrier_eV": 1.53, "hse06_band_gap_eV": 2.26, "interface_energy_J_per_m2": 0.41, "interface_energy_with_no_reservoir_J_per_m2": 1.1, "values_are": "means over the cells", "cells_without_a_result": 0, "barrier_standard_error_eV": 0.42, "barrier_standard_error_is": "from the difference between a cell's two interfaces", "chemical_potentials_against_the_elements_eV": {"Al": -0.75, "P": -0.75, "Zr": -1.61, "Ir": -0.54}, "cells": [{"contact_face": "(100)", "contact_strains_percent": [-2.2, -2.2], "area_angstrom2": 59.9, "formula": "Al32Ir44P36Zr16", "electron_barrier_eV": 0.72, "hole_barrier_eV": 1.53, "interface_energy_J_per_m2": 0.41, "rough_electron_barriers_at_the_semiconductors_upper_and_lower_faces_from_the_field_in_its_middle_eV": [0.31, 1.14], "depth_of_the_deepest_atom_whose_bonding_differs_from_the_bulks_angstrom": 4.0, "k_mesh": [4, 4, 1], "largest_force_eV_per_angstrom": 0.055, "relaxation_settled": true, "thickest_mixed_layer_angstrom": 0.0, "contact_atoms": 60, "contact_atoms_over_3.6_angstrom_from_the_semiconductors": 40, "structure_from_the_learned_potential": {"lattice_angstrom": [[7.738, 0.0, 0.0], [0.0, 7.738, 0.0], [1.936, 1.932, 38.019]], "species": ["Ir", "Ir", "Ir", "Ir", "Zr", "Zr", "Zr", "Zr", "Ir", "Ir", "Ir", "Ir", "P", "P", "P", "P", "Al", "Al", "Al", "Al", "P", "P", "P", "P", "Al", "Al", "Al", "Al", "P", "P", "P", "P", "Al", "Al", "Al", "Al", "P", "P", "P", "P", "Al", "Al", "Al", "Al", "P", "P", "P", "P", "Al", "Al", "Al", "Al", "P", "P", "P", "P", "Al", "Al", "Al", "Al", "P", "P", "P", "P", "Al", "Al", "Al", "Al", "P", "P", "P", "P", "Al", "Al", "Al", "Al", "P", "P", "P", "P", "Ir", "Ir", "Ir", "Ir", "Zr", "Zr", "Zr", "Zr", "Ir", "Ir", "Ir", "Ir", "Ir", "Ir", "Ir", "Ir", "Zr", "Zr", "Zr", "Zr", "Ir", "Ir", "Ir", "Ir", "Ir", "Ir", "Ir", "Ir", "Ir", "Ir", "Ir", "Ir", "Zr", "Zr", "Zr", "Zr", "Ir", "Ir", "Ir", "Ir", "Ir", "Ir", "Ir", "Ir", "Ir", "Ir", "Ir", "Ir"], "cartesian_positions_angstrom": [[7.696, 0.011, -12.546], [3.827, 3.881, -12.546], [0.037, 3.861, -12.543], [3.907, 7.731, -12.543], [1.888, 5.853, -12.548], [5.844, 5.76, -12.55], [1.975, 1.891, -12.55], [5.757, 1.984, -12.548], [3.866, 5.801, -10.534], [7.735, 1.932, -10.534], [5.804, 7.733, -10.351], [1.935, 3.864, -10.351], [0.39, 7.393, -10.325], [4.26, 3.524, -10.325], [7.35, 4.212, -10.324], [3.48, 0.342, -10.324], [5.871, 2.156, -8.969], [1.864, 1.707, -8.971], [5.733, 5.576, -8.971], [2.002, 6.026, -8.969], [1.932, 3.867, -7.673], [5.804, -0.002, -7.673], [1.934, -0.001, -7.349], [5.804, 3.868, -7.349], [3.811, 3.87, -6.157], [3.928, -0.001, -6.158], [0.058, 3.868, -6.158], [-0.058, 0.0, -6.157], [3.869, 5.804, -4.788], [3.869, 1.935, -4.788], [0.0, 5.804, -4.788], [0.0, 1.935, -4.788], [5.804, 1.935, -3.42], [5.804, 5.804, -3.42], [1.935, 1.935, -3.42], [1.935, 5.804, -3.42], [5.804, 3.869, -2.052], [5.804, 0.0, -2.052], [1.935, 3.869, -2.052], [1.935, 0.0, -2.052], [0.0, 0.0, -0.684], [0.0, 3.869, -0.684], [3.869, 0.0, -0.684], [3.869, 3.869, -0.684], [0.0, 1.935, 0.684], [0.0, 5.804, 0.684], [3.869, 1.935, 0.684], [3.869, 5.804, 0.684], [1.935, 5.804, 2.052], [1.935, 1.935, 2.052], [5.804, 5.804, 2.052], [5.804, 1.935, 2.052], [1.935, 0.0, 3.42], [1.935, 3.869, 3.42], [5.804, 0.0, 3.42], [5.804, 3.869, 3.42], [3.869, 3.869, 4.788], [3.869, 0.0, 4.788], [7.738, 3.869, 4.788], [7.738, 0.0, 4.788], [3.869, 5.804, 6.169], [3.869, 1.934, 6.169], [7.738, 5.803, 6.169], [7.738, 1.934, 6.17], [5.804, 1.933, 7.522], [1.934, 1.933, 7.522], [5.803, 5.802, 7.522], [1.934, 5.803, 7.522], [1.934, 7.737, 8.911], [1.934, 3.868, 8.911], [5.804, 3.867, 8.911], [5.804, 7.737, 8.911], [3.869, 3.865, 10.259], [0.0, 3.865, 10.259], [0.0, 7.734, 10.259], [3.869, 7.734, 10.259], [3.868, 5.799, 11.706], [-0.001, 1.93, 11.706], [3.868, 1.93, 11.706], [-0.001, 5.799, 11.706], [1.935, 1.931, 13.358], [5.804, 5.8, 13.358], [1.935, 5.801, 13.358], [5.804, 1.932, 13.358], [7.739, 7.736, 13.526], [3.87, 3.866, 13.526], [0.001, 3.866, 13.526], [3.871, 7.736, 13.526], [0.002, 5.801, 15.398], [3.871, 1.932, 15.398], [3.871, 5.801, 15.398], [0.002, 1.932, 15.398], [5.805, 3.867, 15.433], [1.936, 7.736, 15.433], [1.936, 3.867, 15.434], [5.805, 7.736, 15.434], [3.867, -0.0, 17.465], [3.869, 3.868, 17.465], [7.738, -0.001, 17.465], [7.736, 3.869, 17.465], [5.803, 1.932, 17.428], [5.802, 5.802, 17.428], [1.933, 1.932, 17.428], [1.934, 5.801, 17.428], [5.804, 7.737, 19.448], [5.804, 3.867, 19.452], [1.934, 7.737, 19.452], [1.934, 3.868, 19.448], [3.87, 1.933, 19.456], [3.87, 5.802, 19.454], [0.001, 1.932, 19.454], [0.001, 5.802, 19.456], [3.871, -0.002, 21.457], [3.864, 3.871, 21.457], [7.733, 0.002, 21.457], [7.74, 3.868, 21.457], [5.798, 1.935, 21.473], [5.805, 5.8, 21.473], [1.936, 1.931, 21.473], [1.929, 5.804, 21.473], [5.803, 7.738, 23.482], [5.803, 3.868, 23.473], [1.934, 7.738, 23.473], [1.934, 3.869, 23.482], [3.869, 1.934, 23.498], [3.869, 5.803, 23.481], [-0.0, 1.934, 23.481], [-0.0, 5.803, 23.498]]}, "structure_relaxed_in_r2scan": {"lattice_angstrom": [[7.738, 0.0, 0.0], [0.0, 7.738, 0.0], [1.934, 1.933, 38.028]], "species": ["Ir", "Ir", "Ir", "Ir", "Zr", "Zr", "Zr", "Zr", "Ir", "Ir", "Ir", "Ir", "P", "P", "P", "P", "Al", "Al", "Al", "Al", "P", "P", "P", "P", "Al", "Al", "Al", "Al", "P", "P", "P", "P", "Al", "Al", "Al", "Al", "P", "P", "P", "P", "Al", "Al", "Al", "Al", "P", "P", "P", "P", "Al", "Al", "Al", "Al", "P", "P", "P", "P", "Al", "Al", "Al", "Al", "P", "P", "P", "P", "Al", "Al", "Al", "Al", "P", "P", "P", "P", "Al", "Al", "Al", "Al", "P", "P", "P", "P", "Ir", "Ir", "Ir", "Ir", "Zr", "Zr", "Zr", "Zr", "Ir", "Ir", "Ir", "Ir", "Ir", "Ir", "Ir", "Ir", "Zr", "Zr", "Zr", "Zr", "Ir", "Ir", "Ir", "Ir", "Ir", "Ir", "Ir", "Ir", "Ir", "Ir", "Ir", "Ir", "Zr", "Zr", "Zr", "Zr", "Ir", "Ir", "Ir", "Ir", "Ir", "Ir", "Ir", "Ir", "Ir", "Ir", "Ir", "Ir"], "cartesian_positions_angstrom": [[7.699, 0.03, -12.567], [3.829, 3.899, -12.567], [0.037, 3.839, -12.567], [3.906, 7.708, -12.567], [1.873, 5.854, -12.556], [5.864, 5.754, -12.557], [1.994, 1.884, -12.557], [5.742, 1.985, -12.556], [3.869, 5.803, -10.551], [7.738, 1.934, -10.551], [5.804, 7.738, -10.389], [1.934, 3.869, -10.389], [0.38, 7.384, -10.352], [4.249, 3.515, -10.352], [7.358, 4.222, -10.352], [3.489, 0.352, -10.352], [5.872, 2.137, -8.969], [1.866, 1.73, -8.97], [5.735, 5.599, -8.97], [2.003, 6.006, -8.969], [1.934, 3.869, -7.65], [5.804, -0.001, -7.65], [1.934, -0.0, -7.376], [5.804, 3.869, -7.376], [3.815, 3.872, -6.169], [3.924, -0.003, -6.169], [0.054, 3.866, -6.169], [-0.055, 0.003, -6.169], [3.869, 5.804, -4.788], [3.869, 1.935, -4.788], [0.0, 5.804, -4.788], [0.0, 1.935, -4.788], [5.804, 1.935, -3.42], [5.804, 5.804, -3.42], [1.935, 1.935, -3.42], [1.935, 5.804, -3.42], [5.804, 3.869, -2.052], [5.804, 0.0, -2.052], [1.935, 3.869, -2.052], [1.935, 0.0, -2.052], [0.0, 0.0, -0.684], [0.0, 3.869, -0.684], [3.869, 0.0, -0.684], [3.869, 3.869, -0.684], [0.0, 1.935, 0.684], [0.0, 5.804, 0.684], [3.869, 1.935, 0.684], [3.869, 5.804, 0.684], [1.935, 5.804, 2.052], [1.935, 1.935, 2.052], [5.804, 5.804, 2.052], [5.804, 1.935, 2.052], [1.935, 0.0, 3.42], [1.935, 3.869, 3.42], [5.804, 0.0, 3.42], [5.804, 3.869, 3.42], [3.869, 3.869, 4.788], [3.869, 0.0, 4.788], [7.738, 3.869, 4.788], [7.738, 0.0, 4.788], [3.869, 5.804, 6.171], [3.869, 1.934, 6.171], [7.738, 5.804, 6.171], [7.738, 1.934, 6.171], [5.803, 1.934, 7.542], [1.934, 1.934, 7.542], [5.803, 5.803, 7.542], [1.934, 5.803, 7.542], [1.933, 7.737, 8.923], [1.933, 3.868, 8.923], [5.803, 3.868, 8.924], [5.803, 7.737, 8.923], [3.868, 3.867, 10.28], [-0.001, 3.868, 10.28], [-0.001, 7.736, 10.28], [3.868, 7.737, 10.28], [3.867, 5.802, 11.707], [-0.002, 1.933, 11.707], [3.867, 1.933, 11.708], [-0.002, 5.802, 11.708], [1.933, 1.93, 13.352], [5.802, 5.799, 13.352], [1.934, 5.805, 13.352], [5.803, 1.936, 13.352], [7.733, 7.737, 13.511], [3.864, 3.868, 13.511], [0.002, 3.867, 13.511], [3.872, 7.736, 13.511], [-0.001, 5.802, 15.381], [3.868, 1.933, 15.381], [3.868, 5.802, 15.384], [-0.001, 1.933, 15.384], [5.802, 3.867, 15.402], [1.933, 7.737, 15.402], [1.933, 3.867, 15.406], [5.802, 7.737, 15.406], [3.867, -0.001, 17.441], [3.868, 3.866, 17.441], [7.737, -0.003, 17.441], [7.736, 3.869, 17.441], [5.803, 1.934, 17.437], [5.801, 5.802, 17.437], [1.931, 1.932, 17.437], [1.934, 5.803, 17.437], [5.802, 7.737, 19.439], [5.802, 3.868, 19.442], [1.932, 7.737, 19.442], [1.932, 3.868, 19.439], [3.868, 1.933, 19.444], [3.868, 5.802, 19.441], [-0.002, 1.933, 19.441], [-0.002, 5.802, 19.444], [3.874, 0.002, 21.444], [3.861, 3.864, 21.444], [7.73, -0.005, 21.444], [7.744, 3.871, 21.444], [5.805, 1.94, 21.457], [5.799, 5.796, 21.457], [1.93, 1.927, 21.457], [1.936, 5.809, 21.457], [5.802, 7.737, 23.499], [5.802, 3.868, 23.476], [1.933, 7.737, 23.476], [1.933, 3.868, 23.499], [3.867, 1.933, 23.51], [3.867, 5.802, 23.503], [-0.002, 1.933, 23.503], [-0.002, 5.802, 23.51]]}}], "notes_on_the_results": {"notes": ["in cell 1 the two interfaces together are rich in the semiconductor's anions, as the search could choose among a face's endings and add atoms; a real contact with fewer to draw on could have another barrier", "the search could add or remove atoms at the chemical potentials given, as if from a reservoir, and the interface energy includes what that gained; had the two crystals been their only source, with pure elements left over, the same cells would give 1.10 J/m², or less if those elements reacted in turn"]}, "run_times": ["structure search with the learned potential PET-MAD, 4 runs (128 to 176 atoms): 545 to 1,389 s each on 16 vCPUs (AMD EPYC, Intel Xeon).", "r²SCAN relaxation in our DFT code (128 atoms): 112 s on 16 vCPUs (AMD EPYC).", "r²SCAN single point in our DFT code (128 atoms): 603 s on 16 vCPUs (AMD EPYC)."]}